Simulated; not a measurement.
{"formula": "RbCeScSe5", "space_group": "Cmcm", "property": "relaxed structure and formation energy", "method": {"name": "r²SCAN+rVV10", "program": "dft", "known_error": "On compounds with a large volume per atom in our tests, it missed measured formation enthalpies by 0.06 eV per atom and volumes by 1.7% on average. Its competing phases and elements may have used any of our builds. Put on one zero, their energies agreed within 0.13 meV per atom in nine of ten, but about one magnetic run in fifty ended in another state."}, "notes": ["A learned potential took the relaxation's first steps, and DFT finished it. No distortion of lower symmetry was looked for, except any that an order of spins or orbitals brings, so the crystal may be unstable against one.", "The hull is built from a list of measured and predicted phases of these elements, in the same method. Most of those were relaxed by a learned potential and then loosely by DFT, which in a few left the potential's cell as it was.", "In our tests the cohesive energies of 22 transition metals missed by 0.4 eV per atom on average, and a compound carries its elements' errors in proportion.", "A label such as Se1 counts that element's sites, in the structure's order.", "The formation energy is relative to bcc Rb, fcc Ce, hcp Sc (ferromagnetic in r²SCAN+rVV10, unlike the real metal; the moments lower that metal by about 40 meV per Sc atom) and trigonal Se.", "Our list of phases has no other structure of this formula, so none was compared.", "r²SCAN leaves the 4f electron of trivalent Ce at the Fermi level, which can make an insulator a metal. A partly filled 4f shell has several states in r²SCAN, and a calculation can end in one that is up to 0.1 eV per atom above the lowest."], "caution": "Some of these results are doubtful; see the notes after them.", "values": {"formation_energy_eV_per_atom": -1.678, "energy_above_hull_meV_per_atom": 0, "cohesive_energy_eV_per_atom": 4.54, "band_gap_eV": 0.48, "gap_is_direct": false, "least_direct_gap_eV": 0.66, "density_g_per_cm3": 5.02, "volume_Å3_per_atom": 27.51, "magnetic_order": "none", "dimensions_of_bonding": 3, "is_polar": false, "nearest_neighbours_Å": {"Se–Se": 2.36, "Sc–Se": 2.68, "Ce–Se": 2.91, "Rb–Se": 3.46}, "neighbours": {"Rb": "9 Se (4 at 3.46, 4 at 3.61 and 1 at 3.65 Å) [2 more Se at 4.27 Å]", "Ce": "8 Se (2 at 2.91, 2 at 2.93 and 4 at 2.96 Å)", "Sc": "6 Se (2 at 2.68 and 4 at 2.72 Å) [ScSe₆ octahedron, angles 85 to 95°]", "Se1": "2 Sc at 2.68 Å, 2 Ce at 2.91 Å and 1 Rb at 3.65 Å", "Se2": "1 Se at 2.36 Å, 2 Ce at 2.96 Å and 2 Rb at 3.61 Å", "Se3": "2 Sc at 2.72 Å, 1 Ce at 2.93 Å and 2 Rb at 3.46 Å"}, "lowest_mixture_of_other_formulas": [{"formula": "RbCe2Se6", "space_group": "Immm", "share_of_atoms": 0.562, "formation_energy_eV_per_atom": -1.583, "structure_is_by_analogy": true}, {"formula": "RbSc3Se5", "space_group": "C2/m", "share_of_atoms": 0.352, "formation_energy_eV_per_atom": -1.951, "structure_is_by_analogy": true}, {"formula": "Rb2Se5", "space_group": "P2_12_12_1", "share_of_atoms": 0.055, "formation_energy_eV_per_atom": -0.71, "structure_is_from": "the Materials Project"}, {"formula": "RbScSe2", "space_group": "R-3m", "share_of_atoms": 0.031, "formation_energy_eV_per_atom": -1.867, "structure_is_by_analogy": true}], "energy_above_that_mixture_meV_per_atom": -4}, "structure": {"cell": {"a": 4.025, "b": 20.662, "c": 10.584}, "sites": [["Rb", "4c", 0, 0.1552, 0.25], ["Ce", "4c", 0, 0.3767, 0.25], ["Sc", "4a", 0, 0, 0], ["Se", "4c", 0, 0.9787, 0.25], ["Se", "8f", 0, 0.2113, 0.6383], ["Se", "8f", 0, 0.4119, 0.5185]], "relaxed_in": "r²SCAN+rVV10", "before_relaxation": {"source": "a guess, made by putting other elements into another crystal's structure, and relaxing or resizing it with learned potentials", "space_group": "Cmcm", "cell": {"a": 4.049, "b": 21.115, "c": 10.643}, "sites": [["Rb", "4c", 0, 0.1539, 0.25], ["Ce", "4c", 0, 0.3772, 0.25], ["Sc", "4a", 0, 0, 0], ["Se", "4c", 0, 0.9763, 0.25], ["Se", "8f", 0, 0.21, 0.6394], ["Se", "8f", 0, 0.4138, 0.5179]]}}, "notes_on_the_results": {"notes": ["With a gap as narrow as this crystal's, r²SCAN+rVV10 can put the wrong valley lowest, as it does in Ge.", "Through its 8 Se, Ce shares faces with 2 Ce, and edges with 4 Sc. Through its 6 Se, Sc shares edges with 4 Ce and 2 Sc, and corners with 2 Sc (Sc–Se–Sc 161°). That count leaves out Rb.", "The relaxed crystal is itself among the listed phases, one built by analogy with a form of CsScUSe₅.", "No moments survive from a start with parallel spins.", "The band gap is indirect, from Γ to the zone-boundary point k = (0.5, 0.5, 0). The least direct gap lies at a point near k = (0.08, 0, 0). Here k is in the reciprocal axes of the conventional cell.", "In r²SCAN+rVV10, a gap as narrow as this crystal's is often half the real one, or less.", "Its Ce comes out tetravalent, with no moment, which is doubtful in a compound without N, O, F or Cl: in our tests Ce was trivalent in all 30 such compounds that had a gap and a measured structure, though most of their formulas ask for that. So the real crystal, if it exists, may have moments on Ce, and then a narrower gap or none, whatever the method's usual error."]}, "run_times": {"relaxation_and_ground_state": ["The learned potential PET-MAD, first guess at the structure, which DFT may not use (16 atoms): 10 s on 4 vCPUs (AMD EPYC).", "r²SCAN+rVV10 single point (16 atoms, 24 k-points, spin-polarised): 31 s on 4 vCPUs (Intel Xeon).", "r²SCAN+rVV10 single point, 2 runs (16 atoms): 15 s (120 k-points) and 22 s (160 k-points) on 16 vCPUs (Intel Xeon).", "r²SCAN+rVV10 relaxation (16 atoms, 40 k-points, 6 steps): 19 s on 16 vCPUs (Intel Xeon).", "r²SCAN+rVV10 single point with band energies, 3 runs (16 atoms, 81 k-points): from 10 s (bands at 26 k-points) to 34 s (bands at 87 k-points) on 16 vCPUs (Intel Xeon), summing to 58 s.", "Together these used 33 vCPU-minutes."]}}